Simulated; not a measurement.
{"formula": "Ba6Y2W3O18", "space_group": "R-3m", "property": "Seebeck coefficient against doping and temperature", "of": {"carriers": "electrons"}, "method": {"name": "Boltzmann equation at a constant relaxation time, on HSE06's bands with spin–orbit coupling, as our own script fitted them to its levels and r²SCAN's", "program": "The DFT code and BoltzTraP2 26.3.1", "known_error": "In our only tests with gaps over 1 eV in r²SCAN, on three oxides and TiCoSb, whose gaps reach 2.2 eV, it fell short of all 14 measured coefficients, typically by a third. Our checks add no k-points between the lines that a note describes, so a value can occasionally be off by several times what they show, above all where many bands cross near an edge, as in a supercell."}, "notes": ["Each mass is that of one parabolic band with as many electrons and the same conductivity or Seebeck coefficient.", "While one sign of carrier conducts, the coefficient depends on how the relaxation time changes with energy, and not on its length. The second set of values has scattering in proportion to the density of states, which in doped crystals missed measurements by more, nearly always falling short, and sometimes had the wrong sign.", "The highest power factor is sought among the dopings of 10¹⁷ to 10²¹ per cm³ that give the coefficient the carriers' own sign, and leave the Fermi level within 0.5 eV of the gap.", "Doping only moves the Fermi level in the static crystal's bands, which is crude at 10²¹ per cm³. Phonon drag and polarons are left out, and whether the crystal can be so doped or so heated isn't calculated.", "The remaining notes are on the crystal's structure and ground state.", "In a wide-gap oxide of Ti, V, Nb, Ta, Mo or W, the gap in r²SCAN is typically 0 to 15% below the measured edge of absorption, by our tests."], "caution": "Some of these results are doubtful; see the notes after them.", "structure": {"cell": {"a": 5.894, "c": 42.906}, "sites": [["Ba", "6c", 0, 0, 0.0884], ["Ba", "6c", 0, 0, 0.1872], ["Ba", "6c", 0, 0, 0.3639], ["Y", "6c", 0, 0, 0.2752], ["W", "3a", 0, 0, 0], ["W", "6c", 0, 0, 0.4491], ["O", "18h", 0.1531, 0.8469, 0.4186], ["O", "18h", 0.1546, 0.8454, 0.9743], ["O", "18h", 0.1579, 0.8421, 0.5302]], "relaxed_in": "r²SCAN", "starting_structure": "a guess, made by putting other elements into another crystal's structure, and relaxing or resizing it with learned potentials"}, "values": {"net_doping_per_cm3": [1e+18, 1e+19, 1e+20, 1e+21], "seebeck_coefficient_microvolt_per_K": {"300 K": [-711, -513, -314, -115], "600 K": [-750, -551, -352, -148], "900 K": [-766, -568, -369, -164]}, "seebeck_coefficient_with_scattering_by_density_of_states_microvolt_per_K": {"300 K": [-719, -521, -324, -139], "600 K": [-779, -581, -382, -182], "900 K": [-798, -599, -400, -196]}, "seebeck_coefficient_by_axis_microvolt_per_K": {"a": {"300 K": [-711, -513, -314, -115], "600 K": [-750, -551, -352, -148], "900 K": [-767, -568, -369, -164]}, "c": {"300 K": [null, null, null, null], "600 K": [null, null, null, null], "900 K": [null, null, null, null]}}, "conductivity_over_relaxation_time_1e18_per_ohm_m_s": {"300 K": [0.013, 0.13, 1.3, 12], "600 K": [0.011, 0.11, 1.1, 10], "900 K": [0.0096, 0.096, 0.95, 8.8]}, "conductivity_over_relaxation_time_by_axis_1e18_per_ohm_m_s": {"a": {"300 K": [0.02, 0.2, 2.0, 18], "600 K": [0.017, 0.16, 1.6, 15], "900 K": [0.014, 0.14, 1.4, 13]}, "c": {"300 K": [null, null, null, null], "600 K": [null, null, null, null], "900 K": [null, null, null, null]}}, "fermi_level_above_the_conduction_band_bottom_eV": {"300 K": [-0.16, -0.1, -0.04, 0.04], "600 K": [-0.37, -0.25, -0.13, 0.01], "900 K": [-0.58, -0.4, -0.22, -0.01]}, "conductivity_mass_in_electron_masses": {"300 K": [2.1, 2.1, 2.1, 2.4], "600 K": [2.6, 2.6, 2.6, 2.8], "900 K": [2.9, 2.9, 3.0, 3.2]}, "seebeck_mass_in_electron_masses": {"300 K": [5.4, 5.4, 5.3, 4.3], "600 K": [3.6, 3.6, 3.6, 3.0], "900 K": [2.8, 2.8, 2.7, 2.3]}, "highest_power_factor_over_relaxation_time_1e10_W_per_m_K2_s": {"300 K": 19, "600 K": 24, "900 K": 25}, "doping_at_that_power_factor_per_cm3": {"300 K": 4e+20, "600 K": 6e+20, "900 K": 7e+20}, "seebeck_coefficient_at_that_power_factor_microvolt_per_K": {"300 K": -185, "600 K": -193, "900 K": -196}, "gap_of_these_bands_eV": 4.08}, "ground_state": {"method": "r²SCAN", "program": "dft", "energy_above_hull_meV_per_atom": 0, "magnetic_order": "none"}, "notes_on_the_results": {"notes": ["The bands are r²SCAN's, corrected by a fit to HSE06's own levels at 34 k-points. Near the edges the fit misses a point that is left out of it by about 2 meV, on average.", "The bands have a gap of 4.08 eV, against a gap of 3.10 eV in r²SCAN with spin–orbit coupling.", "The sums count the calculated bands' states within 1.2 eV of the band edges, with BoltzTraP2's limit on the Fermi function's argument (fd._FD_XMAX) set to 60. For the second set, our script finds the mean squared velocity at each energy in bins of 0.005 meV, on up to eight randomly shifted k-meshes.", "BoltzTraP2 interpolated the bands from 1,043 k-points that symmetry leaves distinct, and misses further points near the edges by about 1 meV. The crystal's lattice planes lie up to 14.3 Å apart, so each k-point near a band edge was put on a line of 16 across the zone, at right angles to those planes. As a check, the sums were repeated with lines of half as many, and with a Fourier series that is smoother from one line to the next, each time with other random shifts. That changes the given tables of Seebeck coefficients and conductivities by 1% or less, with a coefficient's size taken as at least 86 μV/K and at most 500. The values along an axis are null wherever it conducts under 2% as well as the best, since the fit's errors of a few meV can exceed the bands' own dispersion along it.", "The values without an axis are for grains of all orientations side by side. It can conduct under 5% as well along c as it does at best, so the coefficient there is of little use."]}, "run_times": {"this_property": ["r²SCAN+SOC single point with band energies, 7 runs (29 atoms, 25 k-points): from 22 s (bands at 4 k-points) to 75 s (bands at 47 k-points) on 16 vCPUs, summing to 4.8 min.", "Gaussian-process model of a hybrid's correction to the bands, 3 runs: 1 to 3 s each on 4 vCPUs (AMD EPYC), summing to 6 s.", "HSE06+SOC single point with band energies, 5 runs (29 atoms, 16 k-points, bands at 6 k-points, light settings): 3.3 to 6.6 min each on 32 vCPUs (Intel Xeon), summing to 24 min.", "r²SCAN+SOC single point with band energies, 13 runs (29 atoms, 25 k-points): from 97 s (bands at 66 k-points) to 9.5 min (bands at 67 k-points) on 16 vCPUs (Intel Xeon), summing to 55 min.", "BoltzTraP2, band interpolation and Boltzmann transport, 3 runs (29 atoms, 27 bands): from 19 s (527 irreducible k-points) to 31 s (1,043 irreducible k-points) on 4 vCPUs (AMD EPYC), summing to 72 s.", "Together these used 29 vCPU-hours."]}}